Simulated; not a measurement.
{"formula": "Rb2AcNpTe4", "space_group": "P2/m", "property": "magnetic ground state among collinear orders", "method": {"name": "r²SCAN+rVV10", "program": "dft", "known_error": "On compounds of Ce, Yb and the actinides in our tests, it told rightly whether a magnet has a net moment or is an antiferromagnet in 29 of 41, and gave moments to 30 of 43 that have no magnetic order."}, "notes": ["The moments are spins alone, and a site's is that within a sphere whose radius is about 0.4 of its atom's shortest bond.", "A label such as Te2 counts that element's sites, in the structure's order.", "The values with spin–orbit coupling rest on a further run, with no atom moved and the spins started along c. All the others leave it out. A small change in an actinide's spin doesn't show that the coupling matters little.", "A partly filled 5f shell has several states in r²SCAN, and a calculation can end in one that is up to 0.1 eV per atom above the lowest, with another gap and another ranking of the magnetic orders.", "The moments on neptunium are the spins alone, without the orbital moment, which opposes the spin and is usually as large or larger. The real moments on neptunium, and their order, may be quite different, or they may vanish.", "This is the lowest state found from eight collinear starts.", "With moments on an open 5f shell, the gap in r²SCAN+rVV10 was typically one to two thirds of HSE06's in our tests, both without spin–orbit coupling, which may narrow them.", "With spin–orbit coupling a gap in r²SCAN+rVV10 is usually too narrow, so it needn't be nearer the real one than the gap without."], "structure": {"cell": {"a": 8.211, "b": 4.723, "c": 8.867, "beta": 107.81}, "sites": [["Rb", "1a", 0, 0, 0], ["Rb", "1e", 0.5, 0.5, 0], ["Ac", "1f", 0, 0.5, 0.5], ["Np", "1g", 0.5, 0, 0.5], ["Te", "2m", 0.2492, 0, 0.7143], ["Te", "2n", 0.2739, 0.5, 0.2913]], "relaxed_in": "r²SCAN+rVV10", "starting_structure": "a calculated one from the Alexandria database"}, "values": {"magnetic_order": "antiferromagnetic", "kind_of_order_is_decided_in_this_method": null, "net_moment_μB_per_formula_unit": 0.0, "site_moments_μB": {"Np": [3.87, -3.87], "Te2": [0.03, -0.03]}, "with_spin_orbit": {"sizes_of_spin_moments_μB": {"Np": 3.74}}, "without_it_on_the_same_k_points": {"sizes_of_spin_moments_μB": {"Np": 3.87}}, "list_of_orders": null}, "ground_state": {"method": "r²SCAN+rVV10", "program": "dft", "energy_above_hull_meV_per_atom": 8}, "notes_on_the_results": {"notes": ["Spins are parallel out to 4.72 Å, and opposed in all of the Np–Np pairs at 8.21 Å and in all at 8.87 Å. The spins form alternating (1 0 −1) layers, 6.9 Å apart.", "The runs that ranked the magnetic orders may have filled the f orbitals differently, so their differences in energy aren't given. Another order may be as low or lower, so the one that is given isn't established.", "A run with spin–orbit coupling can settle in several states, so it was started both afresh and from the saved density of a run without the coupling. The start from the density gives the values with the coupling, since it ended 187 meV per Np atom below the fresh start, which had a gap of 0.72 eV. These starts can't rule out a still lower state. Each run that read the density was on the DFT code, and its time includes a repeat of the run that saved it."]}}